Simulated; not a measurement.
{"material": "amorphous SiO₂/largely crystalline HfO₂ with an oxide layer of 75% Ca and 25% Sn", "family": "dipole layers between amorphous silica and largely crystalline hafnia", "design": {"dopant": "Sn", "codopant": "Ca", "share": 75}, "added_cations_1e14_per_cm2": {"Ca": 5.44, "Sn": 1.81}, "method": "Learned potentials made this structure. NEP89 quenched the two films, and PET-MAD relaxed them, and then, with every mass set to 25 u, melted the middle of the stack at 5000 K, held it at 3200 K for 4.5 ps, cooled it to 1400 K in 9 ps and then to 100 K, and relaxed it. r²SCAN at 500 eV (PAW, Γ point, dipole correction) then relaxed it for up to 12 steps, towards 0.12 eV/Å. Atoms tagged 0 stayed where the potentials put them, and those tagged 2 moved as one body. The undoped stacks' and crystalline oxides' values were calculated beforehand in the DFT code, with the same PAW files. A threshold shift is the vacuum step of a blank, which is the same stack with a layer of HfO₂, less this stack's.", "check_against_measurements": "This method missed its check: for six elements, differences between mean shifts were 0.32 V off, where 0.25 was allowed and predicting no change gives 0.44. That supports a large change's direction, and not its size. The other quantities are unchecked. No measured shift was compared for Ca. No measured shift was compared for Sn.", "limits": "There is no silicon channel, gate metal or fixed charge, and the layer was put at the interface by hand. The potentials have no explicit long-range electrostatics. PET-MAD's energies favour large dipoles more than r²SCAN's do, so it probably exaggerates differences between layers. The slab's free faces can set its gap. The melt's height is fixed by an assumed volume for each oxide, which the added thickness mostly repeats.", "note": "This is one small glass. Its step scatters from glass to glass by 0.6 to 1.2 V, depending on the layer, so only the mean of many is a prediction. A state's shares are as the DFT code divides it among the atoms, and another division would give other shares.", "zero_of_the_shifts": "The blank only adds HfO₂ to HfO₂, which should shift nothing, yet its vacuum step lies 0.26 ± 0.05 V from that of the stack with no layer, for an unknown cause. So the zero of these shifts is unsure by about that much, and those from the blank were mostly more negative than the measured ones.", "threshold_shift_of_all_cells_V": {"mean": -0.666, "standard_error": 0.08, "cells": 123, "mean_from_the_stack_with_no_layer": -0.394}, "r2SCAN": {"vacuum_step_hafnia_less_silica_eV": -1.733, "slab_gap_eV": 3.192, "highest_filled_state_shares": {"O": 0.95, "Si": 0.04, "Hf": 0.0, "Ca": 0.01, "Sn": 0.0}, "lowest_empty_state_shares": {"O": 0.57, "Si": 0.03, "Hf": 0.03, "Ca": 0.02, "Sn": 0.35}, "threshold_shift_V": 0.088, "largest_force_left_eV_per_angstrom": 0.115, "dopants": {"Ca": {"effective_coordination_number": 4.43, "oxygen_bond_angstrom": 2.332, "share_of_its_oxygens_on_Si": 0.63, "share_of_its_oxygens_on_Hf": 0.37}, "Sn": {"effective_coordination_number": 4.44, "oxygen_bond_angstrom": 1.984, "share_of_its_oxygens_on_Si": 0.44, "share_of_its_oxygens_on_Hf": 0.56}}, "Si_O_Si_bridges": 42, "oxygens_on_one_Si": 12, "O_O_bonds": 0}, "structure_from_the_learned_potentials": {"cell_angstrom": [10.5, 10.5, 29.0], "elements": "O O O O O O Si Si Si O O O Si O Si Si Si Si O O O O O Si O O O Si O O Si O O O Si O O O Si O O Si O O O O O Si Si O Si O O O O O Si O O Si O Si O Si Si Si O O Si O O O O Hf Hf O Hf Hf O O Hf O O O Hf O O O O O O O Hf O Hf O O O O O Hf Hf O O O Hf Hf Hf O Hf O Hf O O O Hf O Hf O O O O O Hf O O O O O Hf O O Hf O Hf O O O Hf O O Hf Hf O Ca O O Ca O O Ca O O O O O Sn Ca Sn Ca O Ca", "tags": "110011000000110100011000011101011011011011000001000010111000010101010111122221121222212121222121212221222112111121121212212111122212111111112212111111111111111111", "positions_angstrom": [[0.51, 5.748, 12.021], [2.792, 5.368, 10.519], [2.245, 6.961, 6.008], [9.739, 0.756, 5.222], [9.806, 1.634, 9.755], [7.708, 10.28, 9.637], [4.377, 3.445, 6.79], [8.325, 4.834, 6.57], [2.793, 5.748, 6.937], [3.972, 4.904, 6.157], [1.731, 2.239, 8.86], [9.006, 8.667, 5.549], [5.561, 2.661, 13.567], [1.45, 9.273, 12.513], [6.05, 4.673, 8.798], [8.68, 0.742, 10.553], [5.438, 9.182, 6.626], [8.047, 7.608, 6.347], [8.058, 1.578, 6.992], [2.516, 4.216, 12.838], [3.983, 7.75, 10.662], [2.16, 9.079, 7.759], [0.265, 2.458, 6.798], [9.608, 6.411, 8.581], [4.755, 3.789, 8.35], [7.017, 3.915, 9.853], [2.268, 3.089, 15.226], [0.62, 10.014, 11.415], [3.973, 8.956, 5.951], [8.682, 4.326, 11.88], [6.451, 1.424, 6.87], [7.78, 1.842, 11.33], [4.72, 1.348, 13.324], [10.213, 9.863, 7.429], [9.405, 5.81, 11.705], [0.88, 3.537, 10.883], [1.187, 9.284, 5.351], [5.438, 5.946, 9.629], [3.034, 4.208, 14.372], [9.506, 5.06, 7.683], [9.25, 6.159, 10.112], [1.711, 4.753, 11.557], [5.422, 9.258, 8.269], [1.712, 4.614, 7.408], [3.032, 2.526, 6.676], [6.487, 8.022, 6.22], [5.645, 2.652, 6.158], [3.805, 6.441, 9.804], [9.346, 2.083, 6.132], [3.34, 6.514, 8.249], [2.411, 8.58, 6.223], [6.914, 4.845, 7.417], [6.205, 3.574, 12.368], [8.411, 7.38, 7.955], [0.615, 9.372, 9.906], [9.508, 10.338, 11.638], [0.82, 2.1, 10.176], [0.404, 7.352, 8.352], [8.251, 6.157, 5.633], [1.647, 2.975, 7.431], [6.047, 0.08, 6.066], [5.98, 8.582, 14.377], [5.942, 1.275, 8.403], [7.449, 3.422, 11.33], [10.173, 9.781, 5.808], [6.06, 10.43, 9.275], [8.738, 3.546, 5.648], [5.342, 10.252, 10.64], [0.667, 8.96, 8.373], [5.5, 8.776, 12.883], [8.659, 6.874, 12.611], [4.645, 3.815, 14.339], [1.932, 3.93, 20.065], [1.987, 4.435, 22.246], [8.984, 4.429, 22.252], [0.236, 0.293, 21.954], [0.241, 7.018, 23.347], [7.245, 8.077, 19.597], [1.969, 9.387, 20.06], [7.238, 5.544, 21.967], [9.015, 0.225, 18.425], [7.238, 0.295, 21.961], [5.49, 5.874, 23.778], [0.22, 3.015, 21.763], [3.737, 1.765, 23.347], [0.111, 9.363, 18.109], [1.986, 0.625, 23.764], [8.932, 1.656, 19.888], [5.484, 3.063, 23.732], [0.459, 1.41, 18.46], [1.996, 8.318, 23.71], [3.754, 8.267, 21.759], [0.232, 1.766, 23.346], [8.899, 5.763, 16.027], [3.745, 7.02, 23.346], [5.3, 0.756, 16.484], [8.991, 8.316, 23.724], [5.367, 5.552, 16.405], [1.991, 5.878, 23.77], [1.979, 3.065, 23.713], [5.491, 9.68, 22.242], [0.2, 8.012, 19.622], [8.987, 0.62, 23.772], [3.74, 0.295, 21.952], [5.495, 8.316, 23.722], [7.278, 2.838, 19.591], [5.432, 0.244, 18.459], [5.49, 4.429, 22.255], [1.754, 0.375, 16.246], [3.868, 2.978, 19.68], [3.759, 4.41, 18.283], [5.703, 5.423, 18.356], [5.482, 0.62, 23.77], [5.447, 9.415, 20.119], [7.247, 6.76, 18.031], [7.235, 1.766, 23.354], [8.986, 9.424, 20.109], [8.986, 9.679, 22.245], [6.869, 2.495, 14.619], [8.994, 5.873, 23.776], [3.745, 3.016, 21.766], [3.291, 1.444, 18.612], [3.742, 5.542, 21.962], [1.936, 10.473, 18.104], [2.02, 6.773, 19.965], [5.366, 6.935, 19.671], [5.6, 4.198, 20.097], [8.978, 3.063, 23.73], [7.233, 3.013, 21.769], [1.989, 9.684, 22.239], [8.994, 6.929, 19.728], [0.237, 5.541, 21.961], [3.686, 8.1, 19.619], [7.318, 4.195, 18.048], [0.052, 2.958, 19.681], [0.252, 4.11, 17.991], [7.253, 1.497, 17.996], [3.235, 6.931, 17.74], [1.925, 5.451, 18.48], [5.528, 1.724, 19.832], [0.235, 8.266, 21.761], [7.243, 7.02, 23.354], [9.007, 5.618, 17.976], [7.244, 8.264, 21.764], [0.463, 2.245, 16.253], [7.164, 9.636, 14.868], [9.091, 0.804, 16.348], [3.671, 9.727, 11.935], [2.83, 5.73, 14.948], [4.58, 8.672, 15.316], [8.843, 7.666, 14.674], [8.98, 4.206, 20.054], [3.797, 9.453, 18.114], [7.216, 9.546, 18.19], [6.636, 7.134, 14.62], [1.41, 0.97, 11.175], [7.173, 0.915, 15.836], [3.504, 1.051, 15.184], [4.051, 6.897, 15.925], [7.017, 4.979, 15.003], [0.342, 6.652, 18.018], [6.236, 7.995, 10.997]]}, "structure_after_r2SCAN": {"cell_angstrom": [10.5, 10.5, 29.0], "elements": "O O O O O O Si Si Si O O O Si O Si Si Si Si O O O O O Si O O O Si O O Si O O O Si O O O Si O O Si O O O O O Si Si O Si O O O O O Si O O Si O Si O Si Si Si O O Si O O O O Hf Hf O Hf Hf O O Hf O O O Hf O O O O O O O Hf O Hf O O O O O Hf Hf O O O Hf Hf Hf O Hf O Hf O O O Hf O Hf O O O O O Hf O O O O O Hf O O Hf O Hf O O O Hf O O Hf Hf O Ca O O Ca O O Ca O O O O O Sn Ca Sn Ca O Ca", "tags": "110011000000110100011000011101011011011011000001000010111000010101010111122221121222212121222121212221222112111121121212212111122212111111112212111111111111111111", "positions_angstrom": [[0.295, 5.758, 12.053], [2.664, 5.479, 10.568], [2.245, 6.961, 6.008], [9.739, 0.756, 5.222], [9.728, 1.689, 9.618], [7.826, 10.324, 9.445], [4.377, 3.445, 6.79], [8.325, 4.834, 6.57], [2.793, 5.748, 6.937], [3.972, 4.904, 6.157], [1.731, 2.239, 8.86], [9.006, 8.667, 5.549], [5.078, 2.343, 13.38], [1.503, 9.606, 12.566], [6.05, 4.673, 8.798], [8.661, 0.784, 10.457], [5.438, 9.182, 6.626], [8.047, 7.608, 6.347], [8.058, 1.578, 6.992], [2.156, 3.956, 12.616], [3.956, 7.788, 10.578], [2.16, 9.079, 7.759], [0.265, 2.458, 6.798], [9.608, 6.411, 8.581], [4.755, 3.789, 8.35], [6.951, 3.875, 9.874], [1.705, 2.374, 14.75], [0.607, 10.178, 11.395], [3.973, 8.956, 5.951], [8.399, 4.386, 11.978], [6.451, 1.424, 6.87], [7.762, 1.831, 11.306], [4.176, 1.13, 12.954], [10.213, 9.863, 7.429], [9.189, 5.833, 11.692], [0.598, 3.76, 10.557], [1.187, 9.284, 5.351], [5.39, 5.903, 9.671], [2.481, 3.638, 14.165], [9.506, 5.06, 7.683], [9.17, 6.12, 10.086], [1.475, 4.801, 11.445], [5.422, 9.258, 8.269], [1.712, 4.614, 7.408], [3.032, 2.526, 6.676], [6.487, 8.022, 6.22], [5.645, 2.652, 6.158], [3.767, 6.441, 9.804], [9.346, 2.083, 6.132], [3.34, 6.514, 8.249], [2.411, 8.58, 6.223], [6.914, 4.845, 7.417], [5.952, 3.336, 12.351], [8.411, 7.38, 7.955], [0.739, 9.434, 9.92], [9.487, 10.39, 11.555], [0.688, 2.234, 10.074], [0.404, 7.352, 8.352], [8.251, 6.157, 5.633], [1.647, 2.975, 7.431], [6.047, 0.08, 6.066], [5.32, 8.147, 14.288], [5.942, 1.275, 8.403], [7.272, 3.368, 11.37], [10.173, 9.781, 5.808], [6.17, 10.385, 9.228], [8.738, 3.546, 5.648], [5.632, 10.146, 10.676], [0.667, 8.96, 8.373], [4.945, 8.796, 12.904], [8.405, 6.974, 12.476], [4.137, 3.47, 14.17], [1.185, 3.474, 19.871], [1.23, 3.98, 22.05], [8.227, 3.974, 22.056], [-0.522, -0.161, 21.759], [-0.517, 6.564, 23.152], [6.486, 7.666, 19.411], [1.214, 8.942, 19.86], [6.481, 5.09, 21.772], [8.292, -0.22, 18.212], [6.481, -0.16, 21.766], [4.732, 5.42, 23.583], [-0.538, 2.561, 21.568], [2.979, 1.311, 23.152], [-0.634, 8.917, 17.901], [1.228, 0.171, 23.569], [8.18, 1.221, 19.646], [4.727, 2.608, 23.536], [-0.238, 0.965, 18.252], [1.238, 7.864, 23.515], [2.997, 7.813, 21.563], [-0.526, 1.312, 23.151], [8.157, 5.376, 15.913], [2.988, 6.566, 23.151], [4.518, 0.219, 16.206], [8.234, 7.861, 23.529], [4.695, 5.221, 16.228], [1.234, 5.424, 23.575], [1.222, 2.611, 23.518], [4.733, 9.226, 22.047], [-0.546, 7.575, 19.438], [8.23, 0.166, 23.576], [2.983, -0.16, 21.757], [4.738, 7.862, 23.526], [6.516, 2.392, 19.382], [4.622, -0.189, 18.221], [4.733, 3.975, 22.059], [1.09, -0.128, 16.015], [3.122, 2.529, 19.482], [3.019, 3.966, 18.081], [4.958, 4.997, 18.182], [4.725, 0.166, 23.574], [4.678, 8.986, 19.913], [6.506, 6.33, 17.888], [6.477, 1.312, 23.158], [8.249, 8.986, 19.917], [8.229, 9.225, 22.049], [6.28, 2.034, 14.497], [8.236, 5.418, 23.58], [2.987, 2.562, 21.57], [2.573, 0.961, 18.446], [2.985, 5.088, 21.767], [1.209, 10.012, 17.878], [1.269, 6.313, 19.8], [4.6, 6.495, 19.492], [4.846, 3.753, 19.906], [8.221, 2.609, 23.534], [6.475, 2.559, 21.573], [1.231, 9.23, 22.043], [8.244, 6.498, 19.568], [-0.52, 5.087, 21.766], [2.926, 7.649, 19.435], [6.561, 3.764, 17.858], [-0.691, 2.506, 19.466], [-0.485, 3.663, 17.794], [6.457, 1.075, 17.763], [2.443, 6.488, 17.56], [1.165, 4.999, 18.304], [4.784, 1.285, 19.62], [-0.523, 7.811, 21.566], [6.486, 6.566, 23.158], [8.261, 5.176, 17.859], [6.487, 7.81, 21.568], [-0.149, 1.725, 15.939], [6.522, 9.05, 15.003], [8.381, 0.385, 16.188], [3.61, 9.868, 11.464], [2.053, 5.012, 14.991], [3.872, 8.074, 15.132], [8.166, 7.311, 14.703], [8.235, 3.761, 19.85], [3.041, 8.972, 17.905], [6.478, 9.132, 18.017], [6.013, 6.691, 14.158], [1.26, 1.189, 11.161], [6.434, 0.457, 15.716], [2.706, 0.153, 14.524], [3.22, 6.366, 15.754], [6.327, 4.573, 14.863], [-0.409, 6.212, 17.862], [6.152, 7.908, 11.269]]}, "run_times": ["melt and quench of 2 cells with the learned potential PET-MAD, 64 runs (162 atoms): 1,901 to 6,134 s each on 4 vCPUs (AMD EPYC, Intel Xeon).", "r²SCAN relaxation, 128 runs (162 atoms): 123 to 1,045 s each on 16 vCPUs (AMD EPYC, Intel Xeon).", "HSE06 single point, 4 runs (162 atoms): 644 to 1,051 s each on 16 vCPUs (Intel Xeon)."]}